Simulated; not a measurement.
{"formula": "Cr4InGaN2", "space_group": "P-6m2", "property": "electric field gradients and quadrupole couplings", "method": {"name": "r²SCAN", "program": "dft", "known_error": "In our tests on 74 crystals, none a known magnet or with a U, 83 quadrupole couplings lay typically 10% from the measured ones, but small ones can be far off, and in four salts with nearly degenerate d orbitals Fe's Mössbauer splittings were mostly 1.6 to 3 times too large."}, "notes": ["The gradients are for atoms at rest. Vzz is the tensor's principal value of largest size. A coupling is the size of eQVzz/h, for the isotope's tabulated quadrupole moment Q (Stone, IAEA, INDC(NDS)-0833, 2021). A site's number counts its element's sites in the structure's order.", "Spin–orbit coupling is left out, which can move the gradients at and beside In. In our tests it moved some heavy elements' by next to nothing, and Bi's in Bi₂Se₃ by over half.", "The gradients are those of the magnetic state, whose order, uneven filling of the orbitals or slight distortion can give a site a gradient or an asymmetry that the structure's symmetry forbids. Where it makes a site's atoms differ, the largest is given. An NQR line leaves out the hyperfine field of that order, which would split it.", "The remaining notes are on the crystal's structure and ground state.", "r²SCAN can give a metal moments that are too large, or that the real one lacks, and can choose the wrong order.", "r²SCAN's large moments on Cr made several metals' volumes over 5% too large in our tests."], "caution": "Some of these results are doubtful; see the notes after them.", "structure": {"cell": {"a": 2.942, "c": 13.347}, "sites": [["Cr", "2g", 0, 0, 0.3453], ["Cr", "2h", "1/3", "2/3", 0.1736], ["In", "1a", 0, 0, 0], ["Ga", "1d", "1/3", "2/3", 0.5], ["N", "2i", "2/3", "1/3", 0.2629]], "relaxed_in": "r²SCAN", "starting_structure": "a calculated one from the Open Quantum Materials Database"}, "values": {"sites": {"Cr1": {"Vzz_1e21_V_per_m2": 0.32, "asymmetry": 0.04, "isotope": "53Cr", "quadrupole_coupling_size_MHz": 1.15, "highest_NQR_line_MHz": 0.573}, "Cr2": {"Vzz_1e21_V_per_m2": 0.27, "asymmetry": 0.45, "isotope": "53Cr", "quadrupole_coupling_size_MHz": 0.996, "highest_NQR_line_MHz": 0.515}, "In": {"Vzz_1e21_V_per_m2": -16.2, "asymmetry": 0.11, "isotope": "115In", "quadrupole_coupling_size_MHz": 302, "highest_NQR_line_MHz": 50.2}, "Ga": {"Vzz_1e21_V_per_m2": -12.9, "asymmetry": 0.18, "Vzz_axis": "along c", "isotope": "69Ga", "quadrupole_coupling_size_MHz": 53.5, "highest_NQR_line_MHz": 26.9}, "N": {"Vzz_1e21_V_per_m2": 0.59, "asymmetry": 0.18, "isotope": "14N", "quadrupole_coupling_size_MHz": 0.291, "highest_NQR_line_MHz": 0.231}}}, "ground_state": {"method": "r²SCAN", "program": "dft", "energy_above_hull_meV_per_atom": 84, "magnetic_order": "antiferromagnetic"}, "notes_on_the_results": {"notes": ["By Löwdin's projections, Ga's p orbital along the axis of Vzz holds 1.03 electrons, and the two across it 0.67 each on average. These counts move charge from anions to cations, so they compare only between sites with like neighbours, and to about 0.03 electron. In our tests such counts followed large changes of a gradient, but not always those of about 10%.", "At Cr1, Cr2, In and N, a coarser mesh of k-points may change the gradient by up to a quarter, or by 0.04 × 10²¹ V/m² where it is small.", "The remaining notes are on the crystal's structure and ground state.", "In its magnetic order, a distortion strains the crystal by up to 2.4% and shifts atoms by up to 0.08 Å, which is averaged out in the structure that is given."]}, "run_times": {"this_property": ["r²SCAN single point with electric field gradients, 2 runs (16 atoms, spin-polarised): 67 s (968 k-points) and 72 s (432 k-points) on 16 vCPUs.", "r²SCAN single point (16 atoms, 432 k-points, spin-polarised): 50 s on 16 vCPUs (Intel Xeon).", "Together these used 50 vCPU-minutes."]}}